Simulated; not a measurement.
{"formula": "Mg3CdS4", "space_group": "P-43m", "property": "second-order optical susceptibility", "method": {"name": "r²SCAN perturbation theory to third order, for the electrons at low frequency with the ions held", "program": "The DFT code, with our own scripts for the figures over directions", "known_error": "In our tests on 17 crystals with gaps over 1.5 eV in r²SCAN, a main entry was typically 15% from the one measured with infrared light and at worst 3 times it, in NaNO₂, and small entries were far rougher."}, "notes": ["The response has local fields but no excitons, and keeps r²SCAN's own gap, which is about 3.3 eV on its k-mesh, though a mesh can miss the band edges.", "d is half of χ⁽²⁾, in Voigt's notation with x, y and z along a, b and c. Symmetry, and Kleinman's at low frequency, gives the entries that aren't listed, and all change sign in the inverted crystal.", "A powder's d is Kurtz and Perry's root mean square over orientations, which ignores phase matching. The largest d is a size, without its sign.", "Miller's ratio is the powder's d over the cube of the mean linear susceptibility.", "A direction in square brackets is a lattice vector's.", "The remaining notes are on the crystal's structure and ground state.", "The gap in r²SCAN is typically 20 to 30% too narrow, by our tests."], "structure": {"cell": {"a": 5.714}, "sites": [["Mg", "3c", 0, 0.5, 0.5], ["Cd", "1a", 0, 0, 0], ["S", "4e", 0.2567, 0.2567, 0.2567]], "relaxed_in": "r²SCAN", "starting_structure": "a calculated one, made by putting other elements into a structure from the Materials Project or the Crystallography Open Database and relaxing it with the learned potential PET-OMat"}, "values": {"powder_d_pm_per_V": 3.07, "largest_d_with_pump_and_harmonic_polarised_alike_pm_per_V": 4.19, "light_polarised_for_that_d": "along [111]", "d_pm_per_V": {"d14": 3.63}, "refractive_index": 2.033, "miller_ratio_pm_per_V": 0.1}, "ground_state": {"method": "r²SCAN", "program": "dft", "energy_above_hull_meV_per_atom": 24, "magnetic_order": "none"}, "run_times": {"this_property": ["r²SCAN DFPT Raman tensors and χ⁽²⁾ with their ground state (8 atoms, 3×3×3 k-mesh, 5×5×5 k-mesh for the density and further k-points of its own for the field's response): 27 s on 16 vCPUs (AMD EPYC)."]}}